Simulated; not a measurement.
{"formula": "TlSrMoF6", "space_group": "P-31c", "property": "magnetic ground state among collinear orders", "method": {"name": "r²SCAN+U (U = 2.7 eV on Mo)", "program": "dft", "known_error": "On oxides and halides with a U in our tests, it told rightly whether a magnet has a net moment or is an antiferromagnet in 158 of 184, missed measured ordered moments by 0.3 μB on average, and gave an order to 10 of 11 that really have none. Its competing phases and elements may have used any of our builds. Put on one zero, their energies agreed within 0.13 meV per atom in nine of ten, but about one magnetic run in fifty ended in another state."}, "notes": ["The moments are spins alone, and a site's is that within a sphere whose radius is about 0.4 of its atom's shortest bond. That holds only a third to three quarters of a 4d or 5d ion's spin.", "The values with spin–orbit coupling rest on a further run, with no atom moved and the spins started along c. All the others leave it out.", "The gap in r²SCAN+U may be too narrow, but a U on Mo or W can also open a gap in a crystal that is really a metal."], "caution": "Some of these results are doubtful; see the notes after them.", "values": {"magnetic_order": "ferromagnetic", "kind_of_order_is_decided_in_this_method": false, "net_moment_μB_per_formula_unit": 3.0, "magnetisation_T": 0.2, "site_moments_μB": {"Mo": 1.76, "F": 0.03}, "with_spin_orbit": {"sizes_of_spin_moments_μB": {"Mo": 1.76}, "net_spin_moment_μB_per_formula_unit": 3.0}, "without_it_on_the_same_k_points": {"sizes_of_spin_moments_μB": {"Mo": 1.76}, "net_spin_moment_μB_per_formula_unit": 3.0}, "list_of_orders": [{"order": "parallel spins", "energy_meV_per_magnetic_atom": 0}, {"order": "spins opposed in none of the Mo–Mo pairs at 6.21 Å and half at 6.35 Å", "energy_meV_per_magnetic_atom": 0.0}, {"order": "spins opposed in none of the Mo–Mo pairs at 6.21 Å and all at 6.35 Å", "energy_meV_per_magnetic_atom": 0.1}, {"order": "spins opposed in 2/3 of the Mo–Mo pairs at 6.21 Å and 2/3 at 6.35 Å", "energy_meV_per_magnetic_atom": 0.1}]}, "structure": {"cell": {"a": 6.209, "c": 10.471}, "sites": [["Tl", "2b", 0, 0, 0], ["Sr", "2c", "1/3", "2/3", 0.25], ["Mo", "2d", "2/3", "1/3", 0.25], ["F", "12i", 0.0422, 0.3916, 0.6453]], "relaxed_in": "r²SCAN+U (U = 2.7 eV on Mo)", "starting_structure": "a calculated one from the Alexandria database"}, "ground_state": {"method": "r²SCAN+U", "program": "dft", "energy_above_hull_meV_per_atom": 66}, "notes_on_the_results": {"notes": ["By their coarse meshes of k-points, the list's energies can be several meV off.", "The lowest orders that were compared lie within 1 meV per magnetic atom of each other, so in this method the crystal would order only below about 10 K, if at all, unless other pairs of spins couple more strongly.", "The magnetic order is undecided, since the lowest states are too close to rank with confidence. One of them has opposed spins and no net moment, and the values are for another.", "This is the lowest state found from seven collinear starts. The list's distances and energies, per Mo, are from rougher runs with fewer k-points, on the structure relaxed from parallel spins. The gap depends on the order: in r²SCAN+U and on the same k-points, another state, with opposed spins and no net moment, has a gap that is 0.16 eV wider. The list leaves out further states, from +0.1 up."]}}